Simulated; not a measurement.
{"material": "amorphous SiO₂/largely crystalline HfO₂ with an oxide layer of Pm", "family": "dipole layers between amorphous silica and largely crystalline hafnia", "design": {"dopant": "Pm", "codopant": null, "share": 50}, "added_cations_1e14_per_cm2": {"Pm": 7.26}, "method": "Learned potentials made this structure. NEP89 quenched the two films, and PET-MAD relaxed them, and then, with every mass set to 25 u, melted the middle of the stack at 5000 K, held it at 3200 K for 4.5 ps, cooled it to 1400 K in 9 ps and then to 100 K, and relaxed it. r²SCAN in our DFT code at 500 eV (PAW, Γ point, dipole correction) then relaxed it for up to 12 steps, towards 0.12 eV/Å. Atoms tagged 0 stayed where the potentials put them, and those tagged 2 moved as one body. The undoped stacks' and crystalline oxides' values were calculated beforehand in our DFT code, with the same PAW files. A threshold shift is the vacuum step of a blank, which is the same stack with a layer of HfO₂, less this stack's. The learned potential is poor for open 4f shells, so it melted La in place of Pm, and only the DFT relaxation tells the two apart. There Pm is trivalent, with its 4f electrons held in the core, so their levels are left out of the gap.", "check_against_measurements": "This method missed its check: for six elements, differences between mean shifts were 0.32 V off, where 0.25 was allowed and predicting no change gives 0.44. That supports a large change's direction, and not its size. The other quantities are unchecked. No measured shift was compared for Pm.", "limits": "There is no silicon channel, gate metal or fixed charge, and the layer was put at the interface by hand. The potentials have no explicit long-range electrostatics. PET-MAD's energies favour large dipoles more than r²SCAN's do, so it probably exaggerates differences between layers. The slab's free faces can set its gap. The melt's height is fixed by an assumed volume for each oxide, which the added thickness mostly repeats.", "note": "This is one small glass. Its step scatters from glass to glass by 0.6 to 1.2 V, depending on the layer, so only the mean of many is a prediction. A state's shares are as our DFT code divides it among the atoms, and another division would give other shares.", "caution": "Some of these results are doubtful; see the notes after them.", "zero_of_the_shifts": "The blank only adds HfO₂ to HfO₂, which should shift nothing, yet its vacuum step lies 0.26 ± 0.05 V from that of the stack with no layer, for an unknown cause. So the zero of these shifts is unsure by about that much, and those from the blank were mostly more negative than the measured ones.", "threshold_shift_of_all_cells_V": {"mean": -0.532, "standard_error": 0.08, "cells": 127, "mean_from_the_stack_with_no_layer": -0.267}, "r2SCAN": {"vacuum_step_hafnia_less_silica_eV": 0.326, "slab_gap_eV": 3.384, "highest_filled_state_shares": {"O": 0.96, "Si": 0.0, "Hf": 0.04, "Pm": 0.0}, "lowest_empty_state_shares": {"O": 0.6, "Si": 0.17, "Hf": 0.03, "Pm": 0.2}, "threshold_shift_V": -1.302, "largest_force_left_eV_per_angstrom": 0.106, "dopants": {"Pm": {"effective_coordination_number": 5.34, "oxygen_bond_angstrom": 2.373, "share_of_its_oxygens_on_Si": 0.52, "share_of_its_oxygens_on_Hf": 0.55}}, "Si_O_Si_bridges": 40, "oxygens_on_one_Si": 15, "O_O_bonds": 0}, "structure_from_the_learned_potentials": {"cell_angstrom": [10.5, 10.5, 30.0], "elements": "O O O O O O Si O Si Si Si O O O O O Si Si Si O O O O O O Si Si Si O O O Si O O O O Si O O O O Si O O O O Si Si O O Si Si O O Si O O O O O Si Si Si Si O O O Si O O O Si O O Hf O O Hf O Hf O O O Hf O Hf O O O O Hf O Hf Hf Hf Hf O O O O O O Hf O O O Hf O Hf O O O O Hf O O Hf Hf O O O Hf O O Hf O Hf O O O Hf Hf O O O Hf Hf O O O O Hf O O O Pm O Pm O Pm Pm Pm Pm O O O O O O Pm O Pm O O", "tags": "10111001101101000101001001100010000101111001000010001111001111100101010121112212222122111221211121121122211112112222121221122112211122122111222111111111111111111111", "positions_angstrom": [[7.56, 2.268, 10.348], [5.072, 6.774, 6.724], [5.318, 2.207, 12.358], [3.364, 3.478, 14.54], [10.268, 7.735, 11.622], [7.881, 7.636, 6.386], [1.552, 8.604, 6.729], [5.026, 8.839, 10.623], [2.926, 5.097, 9.852], [4.148, 9.952, 6.562], [7.794, 9.895, 11.243], [3.79, 5.745, 11.364], [2.979, 3.093, 6.631], [3.857, 0.636, 10.58], [3.766, 5.393, 8.454], [9.77, 1.144, 8.818], [4.413, 2.364, 6.862], [4.79, 10.171, 11.584], [8.202, 1.289, 9.222], [2.789, 3.642, 10.472], [1.189, 4.68, 8.213], [5.832, 3.13, 6.554], [3.997, 9.852, 15.997], [2.469, 7.542, 7.594], [9.342, 5.638, 5.665], [2.571, 6.536, 12.321], [3.788, 0.477, 17.226], [9.357, 4.074, 6.112], [6.7, 7.83, 8.578], [0.802, 9.751, 7.593], [1.668, 6.187, 9.878], [0.252, 5.694, 9.074], [4.373, 0.968, 6.014], [9.897, 6.681, 8.073], [2.63, 5.498, 6.13], [5.961, 6.389, 10.374], [3.447, 0.871, 9.016], [7.814, 2.385, 12.936], [0.796, 9.806, 10.185], [6.326, 4.236, 11.459], [9.09, 5.729, 12.882], [7.42, 2.819, 6.834], [1.883, 1.278, 8.832], [4.181, 7.267, 16.029], [0.444, 3.66, 6.024], [4.423, 2.023, 8.451], [1.805, 4.212, 6.756], [0.62, 0.262, 8.832], [6.417, 10.475, 11.947], [3.784, 10.035, 8.154], [9.432, 7.019, 6.533], [6.34, 7.835, 7.001], [4.054, 10.368, 12.986], [9.84, 5.36, 10.362], [6.281, 7.918, 10.127], [1.194, 5.638, 12.352], [8.34, 2.939, 5.426], [7.462, 1.465, 7.768], [8.292, 10.267, 14.496], [2.315, 8.026, 11.695], [5.575, 5.617, 11.701], [10.199, 6.091, 11.807], [5.107, 8.568, 16.139], [3.541, 6.37, 7.179], [8.438, 3.956, 7.51], [7.768, 10.296, 9.682], [2.795, 9.296, 5.856], [6.762, 2.699, 11.753], [5.598, 9.187, 6.436], [7.512, 8.278, 11.17], [0.24, 7.899, 5.99], [0.925, 8.902, 11.533], [7.767, 3.136, 22.556], [5.717, 4.649, 17.297], [2.582, 6.746, 20.388], [1.308, 5.132, 20.064], [7.767, 10.137, 22.556], [3.928, 1.382, 23.053], [8.383, 3.298, 18.589], [1.263, 6.631, 24.148], [7.811, 1.384, 24.513], [10.295, 6.633, 22.754], [10.294, 3.133, 22.756], [9.016, 10.147, 16.694], [2.558, 4.882, 24.524], [1.264, 3.131, 24.148], [1.404, 8.088, 19.72], [2.343, 1.128, 16.985], [6.047, 8.794, 14.844], [7.81, 4.883, 24.511], [6.518, 3.13, 24.143], [3.776, 8.486, 20.947], [9.181, 4.882, 23.04], [2.519, 3.245, 20.344], [6.639, 2.745, 17.368], [9.65, 6.518, 16.782], [0.117, 1.381, 24.569], [0.882, 2.633, 19.322], [9.139, 8.363, 20.989], [5.371, 1.38, 24.574], [6.67, 5.162, 20.298], [3.132, 6.63, 13.784], [1.264, 10.13, 24.149], [0.116, 4.882, 24.57], [2.517, 6.635, 22.567], [3.802, 4.822, 20.931], [7.546, 3.179, 20.44], [6.239, 10.453, 19.871], [5.0, 4.904, 19.156], [10.293, 10.131, 22.757], [3.342, 3.76, 18.537], [3.299, 1.491, 20.86], [5.042, 10.131, 22.761], [6.517, 6.63, 24.142], [2.558, 1.385, 24.525], [5.37, 8.38, 24.574], [5.153, 8.85, 19.411], [9.181, 1.382, 23.041], [9.229, 10.105, 18.653], [2.516, 3.136, 22.565], [7.768, 6.635, 22.555], [8.165, 6.623, 20.414], [4.173, 6.754, 19.074], [2.558, 8.384, 24.522], [3.93, 8.381, 23.051], [6.876, 7.97, 19.908], [10.217, 4.274, 19.09], [5.37, 4.881, 24.573], [7.81, 8.383, 24.51], [5.911, 6.194, 13.14], [8.082, 10.034, 20.298], [10.032, 0.461, 13.745], [0.116, 8.38, 24.57], [5.042, 3.131, 22.761], [0.184, 10.273, 15.546], [6.518, 10.13, 24.143], [9.181, 8.381, 23.04], [8.31, 5.838, 15.48], [5.861, 8.782, 17.509], [9.287, 6.241, 18.754], [5.042, 6.63, 22.759], [3.928, 4.881, 23.052], [2.516, 10.137, 22.566], [9.093, 4.658, 20.872], [3.683, 10.126, 18.598], [4.939, 5.183, 15.127], [1.002, 9.795, 12.903], [2.083, 3.252, 16.627], [0.744, 7.142, 15.861], [8.857, 3.85, 14.413], [3.046, 2.402, 12.545], [1.844, 10.207, 20.215], [7.892, 7.712, 14.076], [0.171, 2.301, 13.968], [7.74, 1.195, 16.618], [9.11, 10.339, 11.973], [5.914, 2.888, 19.339], [0.052, 4.541, 17.066], [4.995, 1.535, 16.922], [2.165, 8.511, 14.962], [8.663, 1.43, 20.888], [6.218, 0.918, 14.491], [6.684, 3.264, 15.321], [8.65, 8.242, 16.358]]}, "structure_after_r2SCAN": {"cell_angstrom": [10.5, 10.5, 30.0], "elements": "O O O O O O Si O Si Si Si O O O O O Si Si Si O O O O O O Si Si Si O O O Si O O O O Si O O O O Si O O O O Si Si O O Si Si O O Si O O O O O Si Si Si Si O O O Si O O O Si O O Hf O O Hf O Hf O O O Hf O Hf O O O O Hf O Hf Hf Hf Hf O O O O O O Hf O O O Hf O Hf O O O O Hf O O Hf Hf O O O Hf O O Hf O Hf O O O Hf Hf O O O Hf Hf O O O O Hf O O O Pm O Pm O Pm Pm Pm Pm O O O O O O Pm O Pm O O", "tags": "10111001101101000101001001100010000101111001000010001111001111100101010121112212222122111221211121121122211112112222121221122112211122122111222111111111111111111111", "positions_angstrom": [[7.553, 2.312, 10.286], [5.072, 6.774, 6.724], [5.301, 2.287, 12.249], [3.107, 3.585, 14.315], [10.161, 7.73, 11.569], [7.881, 7.636, 6.386], [1.552, 8.604, 6.729], [4.996, 8.897, 10.609], [2.905, 5.072, 9.833], [4.148, 9.952, 6.562], [7.783, 9.944, 11.226], [3.709, 5.74, 11.306], [2.979, 3.093, 6.631], [3.839, 0.664, 10.557], [3.766, 5.393, 8.454], [9.77, 1.144, 8.818], [4.413, 2.364, 6.862], [4.779, 10.231, 11.561], [8.202, 1.289, 9.222], [2.773, 3.607, 10.422], [1.189, 4.68, 8.213], [5.832, 3.13, 6.554], [3.593, 9.776, 15.686], [2.469, 7.542, 7.594], [9.342, 5.638, 5.665], [2.444, 6.539, 12.218], [3.425, 0.503, 16.814], [9.357, 4.074, 6.112], [6.7, 7.83, 8.578], [0.802, 9.751, 7.593], [1.663, 6.178, 9.858], [0.252, 5.694, 9.074], [4.373, 0.968, 6.014], [9.897, 6.681, 8.073], [2.63, 5.498, 6.13], [5.861, 6.455, 10.342], [3.447, 0.871, 9.016], [7.79, 2.438, 12.852], [0.772, 9.819, 10.178], [6.301, 4.295, 11.32], [8.953, 5.711, 12.844], [7.42, 2.819, 6.834], [1.883, 1.278, 8.832], [4.011, 7.258, 15.816], [0.444, 3.66, 6.024], [4.423, 2.023, 8.451], [1.805, 4.212, 6.756], [0.62, 0.262, 8.832], [6.397, 10.546, 11.898], [3.784, 10.035, 8.154], [9.432, 7.019, 6.533], [6.34, 7.835, 7.001], [4.028, 10.545, 12.931], [9.801, 5.344, 10.32], [6.248, 7.966, 10.124], [1.078, 5.641, 12.286], [8.34, 2.939, 5.426], [7.462, 1.465, 7.768], [8.135, 10.215, 14.239], [2.221, 8.036, 11.606], [5.487, 5.627, 11.63], [10.073, 6.08, 11.79], [4.835, 8.627, 15.838], [3.541, 6.37, 7.179], [8.438, 3.956, 7.51], [7.716, 10.301, 9.648], [2.795, 9.296, 5.856], [6.752, 2.775, 11.675], [5.598, 9.187, 6.436], [7.461, 8.322, 11.197], [0.24, 7.899, 5.99], [0.821, 8.901, 11.522], [7.236, 3.17, 22.198], [5.358, 4.659, 17.01], [2.069, 6.774, 20.003], [0.821, 5.13, 19.684], [7.235, 10.171, 22.198], [3.397, 1.416, 22.695], [7.894, 3.271, 18.283], [0.732, 6.665, 23.79], [7.279, 1.418, 24.155], [9.764, 6.667, 22.396], [9.763, 3.167, 22.398], [8.67, 10.137, 16.48], [2.026, 4.916, 24.166], [0.732, 3.165, 23.79], [0.934, 8.112, 19.282], [2.072, 1.253, 16.452], [5.804, 8.89, 14.572], [7.279, 4.917, 24.153], [5.986, 3.164, 23.785], [3.243, 8.557, 20.566], [8.649, 4.916, 22.682], [2.048, 3.253, 19.944], [6.23, 2.751, 17.079], [9.286, 6.505, 16.554], [-0.414, 1.415, 24.211], [0.383, 2.579, 19.031], [8.623, 8.377, 20.641], [4.84, 1.414, 24.216], [6.163, 5.178, 19.943], [2.981, 6.644, 13.68], [0.732, 10.164, 23.791], [-0.415, 4.916, 24.212], [1.986, 6.669, 22.209], [3.302, 4.843, 20.558], [7.008, 3.21, 20.124], [5.734, 10.489, 19.572], [4.494, 4.932, 18.803], [9.762, 10.165, 22.399], [2.841, 3.792, 18.114], [2.841, 1.524, 20.504], [4.51, 10.165, 22.403], [5.986, 6.664, 23.784], [2.027, 1.419, 24.167], [4.839, 8.414, 24.216], [4.691, 8.898, 19.06], [8.649, 1.416, 22.683], [8.788, 10.145, 18.412], [1.984, 3.17, 22.207], [7.237, 6.669, 22.198], [7.666, 6.638, 20.077], [3.674, 6.782, 18.715], [2.027, 8.418, 24.164], [3.399, 8.415, 22.693], [6.363, 7.968, 19.564], [9.734, 4.212, 18.782], [4.839, 4.915, 24.216], [7.278, 8.417, 24.152], [5.781, 6.191, 13.076], [7.575, 10.067, 20.015], [9.913, 0.483, 13.734], [-0.415, 8.414, 24.212], [4.51, 3.165, 22.403], [-0.068, 10.166, 15.484], [5.986, 10.164, 23.785], [8.65, 8.415, 22.682], [7.89, 5.859, 15.288], [5.549, 8.954, 17.211], [8.84, 6.208, 18.462], [4.511, 6.664, 22.401], [3.397, 4.915, 22.694], [1.984, 10.171, 22.208], [8.588, 4.657, 20.525], [3.218, 10.199, 18.216], [4.689, 5.193, 14.929], [0.894, 9.739, 12.927], [1.587, 3.302, 16.125], [0.453, 7.006, 15.683], [8.573, 3.866, 14.451], [3.096, 2.377, 12.433], [1.521, 10.193, 19.886], [7.602, 7.683, 13.942], [-0.061, 2.34, 14.207], [7.497, 1.273, 16.252], [9.136, 10.452, 11.834], [5.402, 2.892, 18.99], [-0.476, 4.45, 16.703], [4.755, 1.407, 16.508], [1.904, 8.358, 14.886], [8.138, 1.467, 20.551], [6.136, 0.95, 14.294], [6.371, 3.306, 15.049], [8.331, 8.231, 16.105]]}, "notes_on_the_results": {"known_limit": "Where our DFT code holds a lanthanide's 4f shell in the core, it uses pslibrary's PAW files with an added f projector. That projector was set by agreement with VASP, so a repeat in VASP isn't wholly independent. "}, "run_times": ["melt and quench of 2 cells with the learned potential PET-MAD, 64 runs (164 atoms): 2,072 to 5,028 s each on 4 vCPUs (AMD EPYC, Intel Xeon).", "r²SCAN relaxation in our DFT code, 128 runs (164 atoms): 156 to 1,005 s each on 16 vCPUs (AMD EPYC, Intel Xeon).", "HSE06 single point in our DFT code, 4 runs (164 atoms): 430 to 716 s each on 16 vCPUs (AMD EPYC, Intel Xeon)."]}